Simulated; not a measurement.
{"formula": "Ca3Mg2Cu2Sb4", "space_group": "P-3m1", "property": "band gap under pressure", "method": {"name": "r²SCAN+rVV10, from cells of slightly less and more volume with the shape and atoms relaxed, at 0 K", "program": "dft", "known_error": "In our tests of r²SCAN on nine mostly stiff crystals without moments, the gap's dE/d ln V was on average 1.0 eV from the measured one and its dE/dP 7 meV per GPa, though a soft crystal's error per GPa can be many times that."}, "notes": ["The slopes leave out spin–orbit coupling, which can change them.", "The remaining notes are on the crystal's structure and ground state.", "With spin–orbit coupling a gap in r²SCAN+rVV10 is usually too narrow, so it needn't be nearer the real one than the gap without."], "caution": "The crystal's structure or ground state is in some doubt; see the notes after the results.", "values": {"gap_slope_with_pressure_meV_per_GPa": -25.5, "gap_slope_with_log_volume_eV": 1.3, "least_direct_gap_slope_with_log_volume_eV": -1.51, "hydrostatic_bulk_modulus_GPa": 50.9}, "structure": {"cell": {"a": 4.508, "c": 15.697}, "sites": [["Ca", "1a", 0, 0, 0], ["Ca", "2c", 0, 0, 0.2564], ["Mg", "2d", "1/3", "2/3", 0.4381], ["Cu", "2d", "1/3", "2/3", 0.8702], ["Sb", "2d", "1/3", "2/3", 0.1278], ["Sb", "2d", "1/3", "2/3", 0.6244]], "relaxed_in": "r²SCAN+rVV10", "starting_structure": "a calculated one from the Alexandria database"}, "ground_state": {"method": "r²SCAN+rVV10", "program": "dft", "energy_above_hull_meV_per_atom": 13, "band_gap_eV": 0.32, "band_gap_with_spin_orbit_eV": 0.18, "magnetic_order": "none"}, "notes_on_the_results": {"notes": ["With 1% less and more volume (steps of 0.01 in ln V), and the shape and atoms relaxed, the pressure changes by +0.52 and −0.50 GPa, which is a bulk modulus of 50.9 GPa. Each 1% of volume changes a by 0.24% and c by 0.51%.", "The r²SCAN+rVV10 gap changes by −14 meV when squeezed and by +12 meV when stretched, so dE/d ln V is 1.30 eV and dE/dP is −25.5 meV per GPa.", "The least direct gap changes by +15 meV when squeezed and by −15 meV when stretched, so its dE/d ln V is −1.51 eV and its dE/dP is 29.6 meV per GPa.", "The remaining notes are on the crystal's structure and ground state.", "In r²SCAN+rVV10, a gap as narrow as this crystal's is often half the real one, or less."]}, "run_times": {"this_property": ["r²SCAN+rVV10 relaxation in a fixed cell, 5 runs (11 atoms, 192 k-points): from 8 s (1 step) to 12 s (4 steps) on 16 vCPUs (AMD EPYC), summing to 49 s.", "r²SCAN+rVV10 single point with band energies, 3 runs (11 atoms, 98 k-points, bands at 26 k-points): 20 to 21 s each on 4 vCPUs (Intel Xeon), summing to 62 s.", "Together these used 17 vCPU-minutes."]}}